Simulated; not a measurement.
{"formula": "RbCu2H3Se2O10", "space_group": "C2/m", "property": "refractive index and optical absorption", "method": {"name": "r²SCAN by independent particles, moved to HSE06's gap, without excitons, local fields, phonons or spin–orbit coupling", "program": "dft", "known_error": "We have no test on magnets, and in our tests on 54 other crystals with direct gaps over 1.2 eV, it missed the refractive index measured below the gap by 3% on average."}, "notes": ["The onsets share the error of HSE06's gap. In our tests on nine magnetic oxides of copper, HSE06's gap was always wider than the measured one, by 1.4 eV on average.", "Coordinates of k are in the reciprocal axes of the conventional cell.", "The remaining notes are on the crystal's structure and ground state.", "r²SCAN can choose the wrong magnetic order, or give one to a crystal that really has none."], "caution": "Some of these results are doubtful; see the notes after them.", "values": {"refractive_index_at_long_wavelengths": 1.71, "electronic_permittivity": 2.94, "refractive_index_at_589_nm": 1.74, "refractive_index_at_589_nm_by_polarisation": {"at 26° from c": 1.7, "along b": 1.72, "at 52° from a": 1.79}, "birefringence_at_long_wavelengths": 0.076, "birefringence_at_589_nm": 0.083, "abbe_number": 42, "onset_of_direct_absorption_at_1_per_μm_eV": 4.24, "onset_above_band_gap_eV": 0.1, "onset_of_direct_absorption_at_10_per_μm_eV": 4.27, "direct_absorption_at_589_nm_per_μm": 0, "efficiency_of_an_ideal_solar_cell_0.5_μm_thick_by_direct_absorption_percent": 0.0}, "structure": {"cell": {"a": 9.153, "b": 6.474, "c": 8.078, "beta": 116.15}, "sites": [["Rb", "2a", 0, 0, 0], ["Cu", "4f", 0.25, 0.25, 0.5], ["H", "2c", 0, 0, 0.5], ["H", "4i", 0.1908, 0, 0.6989], ["Se", "4i", 0.4309, 0, 0.2233], ["O", "4i", 0.1487, 0, 0.5653], ["O", "4i", 0.3169, 0, 0.3344], ["O", "4i", 0.3211, 0, 1.0019], ["O", "8j", 0.0474, 0.2891, 0.2827]], "relaxed_in": "r²SCAN", "starting_structure": "a calculated one from the Materials Project"}, "ground_state": {"method": "r²SCAN", "program": "dft", "energy_above_hull_meV_per_atom": 0, "magnetic_order": "antiferromagnetic", "kind_of_order_is_decided_in_this_method": false}, "notes_on_the_results": {"notes": ["Every transition is moved up by 2.76 eV, which makes the least direct gap 4.24 eV, as in HSE06. The band gap in HSE06 is 4.14 eV, and without phonons nothing is absorbed between the two.", "The transition across r²SCAN's least direct gap, at the zone-boundary point k = (0, 0, 0.5), is forbidden or nearly so: its Kane energy 2|p|²/m is under 0.01 eV. No transition at that point up to 3.0 eV higher has a mean Kane energy of 1 eV. But absorption is strong just above that gap, so the transition across the least direct gap doesn't describe the edge.", "Some polarisation reaches 1 per μm at 4.24 eV, but from 4.40 to 4.69 eV none does, and only at 4.74 eV do they all. The first polarisation lies at 8° from a and the last nearly perpendicular to the ab plane, 73° apart. In between, the strongest absorption falls back to 0.00 per μm, at 4.52 eV.", "Up to 11 eV, the mean ε₂, smoothed by 0.1 eV, has peaks of 0.45 at 4.9 eV, 1.9 at 6.0 eV and 1.8 at 8.3 eV.", "The shift exceeds the gap that it corrects, so the strength of the absorption near the edge is uncertain. Where that absorption is strong, the index is uncertain too, even at long wavelengths. In a magnet one shift for all transitions is crude, and those within an ion's own shell, which colour many such crystals, are missing.", "A weaker band lies below the main absorption, and the onset at 1 per μm may be either's.", "The remaining notes are on the crystal's structure and ground state.", "The magnetic order is undecided, since the lowest states are too close to rank with confidence.", "The gap depends on the order: in r²SCAN and on the same k-points, another state, with a net moment of 2.0 μB per formula unit, has a gap that is 0.29 eV narrower.", "Without a U, the gap in r²SCAN of a compound with moments on an open d shell can be several times too narrow."]}, "run_times": {"this_property": ["HSE06 single point with band energies (18 atoms, 45 k-points, bands at 5 k-points, spin-polarised): 71 s on 16 vCPUs (Intel Xeon).", "r²SCAN single point with independent-particle optics (18 atoms, 192 k-points, 48-point k-mesh for the optics, 120 bands, k·p interpolation between the k-points, spin-polarised): 86 s on 16 vCPUs (Intel Xeon).", "r²SCAN single point with independent-particle optics (18 atoms, 192 k-points, 1 k-point for the optics, 23 empty bands, spin-polarised): 74 s on 16 vCPUs (Intel Xeon).", "Together these used 62 vCPU-minutes."]}}